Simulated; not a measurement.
{"formula": "K2TmPuO6", "space_group": "Fm-3m", "property": "effective masses", "method": {"name": "r²SCAN without spin–orbit coupling or phonons, as the bare bands' conductivity masses, averaged over each edge's carriers at 300 K", "program": "Our DFT code and BoltzTraP2 26.3.1"}, "notes": ["The distance to the next band is the least at one k-point, among the states within 0.1 eV of the edge.", "The masses are averaged over magnetic domains.", "Real 4f levels, which are left out, can lie within the gap, and then take the place of a band edge.", "The moments are held in their order, which a real crystal may have lost at 300 K. Another order, even of nearly the same energy, can halve or double a heavy mass.", "In reality an actinide's 5f bands are much changed by spin–orbit coupling and by correlation, which are left out, so the figures for any edge that is made of them are only a rough guide.", "The remaining notes are on the crystal's structure and ground state.", "Tm is calculated as trivalent, with its 4f electrons held in the core, so their moment and levels are left out. Its PAW file is pslibrary's, regenerated with an added f projector that was set by agreement with VASP.", "Tm's empty 4f level may really lie below the conduction band, and narrow the gap.", "A partly filled 5f shell has several states in r²SCAN, and a calculation can end in one that is up to 0.1 eV per atom above the lowest, with another gap and another ranking of the magnetic orders.", "r²SCAN puts the filled 5f levels of plutonium too high and the empty ones too low, so the real gap may be much wider than r²SCAN's, as it was by 1.5 to 2 eV in our tests of three dioxides.", "With spin–orbit coupling a gap in r²SCAN is usually too narrow, so it needn't be nearer the real one than the gap without.", "The ground state's values with spin–orbit coupling are our DFT code's without it, plus the changes that VASP finds in r²SCAN, since our DFT code can't add it with our PAW files that hold 4f electrons in the core.", "r²SCAN can choose the wrong magnetic order, or give one to a crystal that really has none."], "caution": "Some of these results are doubtful; see the notes after them.", "structure": {"cell": {"a": 8.409}, "sites": [["K", "8c", 0.25, 0.25, 0.25], ["Tm", "4a", 0, 0, 0], ["Pu", "4b", 0.5, 0.5, 0.5], ["O", "24e", 0.2619, 0, 0]], "relaxed_in": "r²SCAN", "starting_structure": "a calculated one from the Alexandria database"}, "values": {"electron_mass_mₑ": 12, "electron_density_of_states_mass_mₑ": 21, "effective_density_of_conduction_states_at_300_K_per_cm3": 2.4e+21, "distance_to_the_next_conduction_band_of_its_spin_eV": 0.0, "hole_mass_mₑ": 5.8, "hole_density_of_states_mass_mₑ": 29, "effective_density_of_valence_states_at_300_K_per_cm3": 3.9e+21, "distance_to_the_next_valence_band_of_its_spin_eV": 0.0}, "ground_state": {"method": "r²SCAN", "program": "our DFT code", "energy_above_hull_meV_per_atom": 0, "magnetic_order_without_4f_moments": "antiferromagnetic"}, "notes_on_the_results": {"notes": ["Two bands of one spin meet at the conduction bottom, to within 5 meV.", "The magnetic cell is twice as large as the crystal's primitive cell. That folds the bands, so the next band can be the same one, brought from another wavevector.", "A check of the slopes at some points suggests that the interpolation makes the holes about 8% too heavy.", "The remaining notes are on the crystal's structure and ground state.", "The ground state's moments on plutonium are the spins alone, without the orbital moments that spin–orbit coupling brings. The real moments on plutonium, and their order, may be quite different, or they may vanish.", "The ground state's band edges weren't searched for again with spin–orbit coupling, so its gap with that may be too wide."], "on_the_method": {"known_error": "We have no test on magnets or on bands as narrow as its electrons' and holes', whose masses depend strongly on the functional, and whose real carriers often hop as small polarons."}}, "run_times": {"this_property": ["Our DFT code, r²SCAN single point with band energies, 7 runs (20 atoms, 256 k-points, spin-polarised): from 28 s (bands at 28 k-points) to 1.9 min (bands at 320 k-points) on 16 vCPUs, summing to 5.9 min.", "BoltzTraP2, band interpolation and Boltzmann transport (20 atoms, 38 bands, 445 irreducible k-points): 31 s on 4 vCPUs (AMD EPYC).", "Together these used 96 vCPU-minutes."]}}